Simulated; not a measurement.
{"material": "Ag(111) on BN(0001) (layered boron nitride structure)", "family": "metal films on covalent crystals", "design": {"metal": "Ag(111)", "substrate": "hBN(0001)"}, "interface": "Ag(111) on BN(0001) (layered boron nitride structure)", "metal_structure": "fcc", "model": "A clean film on a clean face, at 0 K. It is strained to a common cell with at least six of its atoms to a layer, and never to a smaller one or a multiple of that, even where the two lattices match, so it usually meets the face at many different sites. The work of adhesion is the work to part them, or twice the metal's surface energy if that is less. The contact angle follows from it by the Young–Dupré equation.", "method": "r²SCAN+rVV10 with PAW at 450 eV, in the DFT code. The learned potential PET-MAD searched for the face's reconstruction and the film's placing, and DFT relaxed the lowest that it found, with the ceramic's lower half held and the film's outer layers rigid. There is no dipole correction. Each material's crystal and surface energy, and an insulator's band edges, were calculated once beforehand, and aren't among this design's timed runs.", "check_against_measurements": {"summary": "This method failed its check. The work of adhesion was compared with published wetting, mostly read at second hand. Nearly all is of liquid drops, whose works were divided by 0.78, the median ratio of the liquids' measured tensions to the calculated surface energies. On 27 pairs, changes were 0.65 J/m² off, where 0.45 was allowed and predicting none gives 0.61, and the values were 0.7 J/m² too high on average, perhaps because the measured faces were oxidised. Changes of metal on one crystal were 0.44 off, against 0.70, and changes of crystal 0.92, against 0.36. The angle was not scored, and the height and the barrier are unchecked. Only six of the listed crystals were compared, and no film of Sb, Bi or a compound.", "properties": {}}, "work_of_adhesion_J_per_m2": 0.44, "work_to_part_J_per_m2": 0.44, "work_to_part_before_sides_relax_J_per_m2": 0.46, "work_to_part_by_PET_MAD_J_per_m2": 0.14, "given_back_as_sides_relax_J_per_m2": {"film": 0.0, "ceramic": 0.02}, "contact_angle_degrees": 130, "metal_surface_energy_J_per_m2": 1.24, "ceramic_surface_energy_mean_of_both_faces_J_per_m2": 0.2, "first_layer_above_highest_ceramic_atom_angstrom": 3.4, "first_layer_to_nearest_ceramic_atom": {"Ag–B": {"least_angstrom": 3.45, "mean_angstrom": 3.54, "film_atoms": 7, "film_atoms_near_the_least": 7, "near_means_within_angstrom": 0.35}, "Ag–N": {"least_angstrom": 3.43, "mean_angstrom": 3.54, "film_atoms": 7, "film_atoms_near_the_least": 7, "near_means_within_angstrom": 0.35}}, "in_the_top_angstrom_of_a_cell_of_the_bare_face": "1 N and 1 B", "area_angstrom2": 48.7, "film_principal_strains": [-0.0161, -0.0161], "angle_as_laid_between_film_shortest_in_plane_bond_and_face_shortest_repeat_degrees": 19.1, "k_mesh": [4, 4, 1], "electron_barrier_with_HSE06_edges_eV": 3.0, "ceramic_HSE06_gap_on_its_mesh_eV": 5.73, "barrier_range_over_the_middle_atoms_eV": 0.09, "barrier_definition": "The bulk's HSE06 conduction edge, lined up on the electrostatic potential at the slab's middle atoms, less the slab's r²SCAN+rVV10 Fermi level. The range is the span of those atoms' line-ups. That span is between single sites of a thin, relaxed slab, and isn't the mean's error. In 173 test designs the innermost atoms alone moved the mean by at most about 0.25 eV.", "bulk_HSE06_and_r2SCAN_edges_seconds_on_16_CPUs": 17, "structure_relaxed_by_PET_MAD": {"cell_angstrom": [[7.502, 0.0, 0.0], [-3.751, 6.497, 0.0], [0.0, 0.0, 32.064]], "elements": ["B", "B", "B", "B", "B", "B", "B", "B", "B", "N", "N", "N", "N", "N", "N", "N", "N", "N", "B", "B", "B", "B", "B", "B", "B", "B", "B", "N", "N", "N", "N", "N", "N", "N", "N", "N", "B", "B", "B", "B", "B", "B", "B", "B", "B", "N", "N", "N", "N", "N", "N", "N", "N", "N", "B", "B", "B", "B", "B", "B", "B", "B", "B", "N", "N", "N", "N", "N", "N", "N", "N", "N", "Ag", "Ag", "Ag", "Ag", "Ag", "Ag", "Ag", "Ag", "Ag", "Ag", "Ag", "Ag", "Ag", "Ag", "Ag", "Ag", "Ag", "Ag", "Ag", "Ag", "Ag", "Ag", "Ag", "Ag", "Ag", "Ag", "Ag", "Ag"], "positions_angstrom": [[1.26, 0.726, 5.502], [0.01, 2.892, 5.502], [-1.24, 5.057, 5.502], [3.761, 0.726, 5.502], [2.511, 2.892, 5.502], [1.26, 5.057, 5.502], [6.261, 0.726, 5.502], [5.011, 2.892, 5.502], [3.761, 5.057, 5.502], [0.01, 1.448, 5.5], [-1.24, 3.614, 5.5], [-2.49, 5.779, 5.5], [2.511, 1.448, 5.5], [1.26, 3.614, 5.5], [0.01, 5.779, 5.5], [5.011, 1.448, 5.5], [3.761, 3.614, 5.5], [2.511, 5.779, 5.5], [0.0, 1.444, 8.813], [-1.25, 3.609, 8.813], [-2.5, 5.775, 8.813], [2.5, 1.444, 8.813], [1.25, 3.609, 8.813], [-0.0, 5.775, 8.813], [5.001, 1.444, 8.813], [3.751, 3.609, 8.813], [2.5, 5.775, 8.813], [1.25, 0.722, 8.813], [0.0, 2.887, 8.813], [-1.25, 5.053, 8.813], [3.751, 0.722, 8.813], [2.5, 2.887, 8.813], [1.25, 5.053, 8.813], [6.251, 0.722, 8.813], [5.001, 2.887, 8.813], [3.751, 5.053, 8.813], [1.243, 0.723, 12.368], [-0.007, 2.889, 12.366], [-1.258, 5.054, 12.365], [3.744, 0.723, 12.366], [2.493, 2.889, 12.366], [1.243, 5.054, 12.365], [6.244, 0.723, 12.367], [4.994, 2.889, 12.366], [3.744, 5.054, 12.367], [-0.008, 1.445, 12.366], [-1.258, 3.611, 12.364], [-2.508, 5.776, 12.366], [2.493, 1.445, 12.367], [1.243, 3.611, 12.365], [-0.008, 5.776, 12.364], [4.994, 1.445, 12.366], [3.743, 3.611, 12.366], [2.493, 5.776, 12.365], [0.004, 1.444, 15.896], [-1.246, 3.61, 15.899], [-2.497, 5.775, 15.895], [2.504, 1.444, 15.899], [1.254, 3.61, 15.901], [0.004, 5.775, 15.901], [5.005, 1.444, 15.9], [3.754, 3.61, 15.9], [2.504, 5.775, 15.898], [1.254, 0.722, 15.892], [0.004, 2.888, 15.894], [-1.246, 5.053, 15.894], [3.755, 0.722, 15.898], [2.504, 2.888, 15.897], [1.254, 5.054, 15.898], [6.255, 0.723, 15.893], [5.005, 2.888, 15.897], [3.754, 5.054, 15.893], [5.939, 8.872, 19.362], [3.258, 7.943, 19.368], [8.083, 7.014, 19.366], [3.797, 10.727, 19.384], [8.62, 9.799, 19.36], [1.655, 12.584, 19.374], [6.477, 11.654, 19.371], [7.548, 8.561, 21.791], [4.869, 7.633, 21.793], [9.692, 6.704, 21.794], [5.406, 10.416, 21.798], [2.725, 9.488, 21.796], [3.262, 12.274, 21.8], [8.085, 11.344, 21.793], [9.157, 8.247, 24.211], [6.478, 7.319, 24.211], [3.799, 6.391, 24.211], [7.014, 10.103, 24.211], [4.335, 9.175, 24.211], [4.87, 11.959, 24.211], [2.191, 11.031, 24.211], [5.942, 8.866, 26.564], [3.263, 7.938, 26.564], [8.085, 7.01, 26.564], [3.799, 10.722, 26.564], [8.621, 9.794, 26.564], [1.656, 12.578, 26.564], [6.478, 11.65, 26.564]]}, "structure_relaxed_by_DFT": {"cell_angstrom": [[7.502, 0.0, 0.0], [-3.751, 6.497, 0.0], [0.0, 0.0, 32.064]], "elements": ["B", "B", "B", "B", "B", "B", "B", "B", "B", "N", "N", "N", "N", "N", "N", "N", "N", "N", "B", "B", "B", "B", "B", "B", "B", "B", "B", "N", "N", "N", "N", "N", "N", "N", "N", "N", "B", "B", "B", "B", "B", "B", "B", "B", "B", "N", "N", "N", "N", "N", "N", "N", "N", "N", "B", "B", "B", "B", "B", "B", "B", "B", "B", "N", "N", "N", "N", "N", "N", "N", "N", "N", "Ag", "Ag", "Ag", "Ag", "Ag", "Ag", "Ag", "Ag", "Ag", "Ag", "Ag", "Ag", "Ag", "Ag", "Ag", "Ag", "Ag", "Ag", "Ag", "Ag", "Ag", "Ag", "Ag", "Ag", "Ag", "Ag", "Ag", "Ag"], "positions_angstrom": [[1.26, 0.726, 5.502], [0.01, 2.892, 5.502], [-1.24, 5.057, 5.502], [3.761, 0.726, 5.502], [2.511, 2.892, 5.502], [1.26, 5.057, 5.502], [6.261, 0.726, 5.502], [5.011, 2.892, 5.502], [3.761, 5.057, 5.502], [0.01, 1.448, 5.5], [-1.24, 3.614, 5.5], [-2.49, 5.779, 5.5], [2.511, 1.448, 5.5], [1.26, 3.614, 5.5], [0.01, 5.779, 5.5], [5.011, 1.448, 5.5], [3.761, 3.614, 5.5], [2.511, 5.779, 5.5], [0.0, 1.444, 8.813], [-1.25, 3.609, 8.813], [-2.5, 5.775, 8.813], [2.5, 1.444, 8.813], [1.25, 3.609, 8.813], [0.0, 5.775, 8.813], [5.001, 1.444, 8.813], [3.751, 3.609, 8.813], [2.5, 5.775, 8.813], [1.25, 0.722, 8.813], [0.0, 2.887, 8.813], [-1.25, 5.053, 8.813], [3.751, 0.722, 8.813], [2.5, 2.887, 8.813], [1.25, 5.053, 8.813], [6.251, 0.722, 8.813], [5.001, 2.887, 8.813], [3.751, 5.053, 8.813], [1.25, 0.723, 12.252], [-0.001, 2.888, 12.252], [-1.251, 5.054, 12.252], [3.75, 0.723, 12.252], [2.5, 2.888, 12.252], [1.25, 5.054, 12.253], [6.251, 0.723, 12.252], [5.0, 2.888, 12.252], [3.75, 5.054, 12.252], [-0.001, 1.445, 12.253], [-1.251, 3.61, 12.254], [-2.501, 5.776, 12.253], [2.5, 1.445, 12.253], [1.25, 3.61, 12.254], [-0.001, 5.776, 12.254], [5.0, 1.445, 12.254], [3.75, 3.61, 12.254], [2.5, 5.776, 12.253], [0.0, 1.445, 15.631], [-1.25, 3.61, 15.633], [-2.501, 5.775, 15.631], [2.501, 1.444, 15.637], [1.25, 3.61, 15.63], [0.0, 5.775, 15.631], [5.002, 1.445, 15.64], [3.75, 3.61, 15.64], [2.5, 5.776, 15.632], [1.25, 0.722, 15.627], [-0.0, 2.888, 15.626], [-1.25, 5.054, 15.626], [3.752, 0.722, 15.638], [2.5, 2.887, 15.637], [1.25, 5.053, 15.625], [6.252, 0.723, 15.631], [5.001, 2.889, 15.642], [3.75, 5.054, 15.631], [5.934, 8.848, 19.044], [3.254, 7.918, 19.05], [8.076, 6.99, 19.044], [3.79, 10.702, 19.05], [8.614, 9.774, 19.042], [1.647, 12.56, 19.049], [6.471, 11.631, 19.048], [7.546, 8.555, 21.43], [4.867, 7.627, 21.432], [9.688, 6.698, 21.432], [5.402, 10.41, 21.433], [2.722, 9.483, 21.432], [3.259, 12.267, 21.433], [8.081, 11.338, 21.432], [9.161, 8.261, 23.806], [6.482, 7.333, 23.806], [3.803, 6.405, 23.806], [7.018, 10.117, 23.806], [4.338, 9.189, 23.806], [4.874, 11.973, 23.806], [2.195, 11.045, 23.806], [5.946, 8.88, 26.158], [3.267, 7.952, 26.158], [8.089, 7.024, 26.158], [3.803, 10.736, 26.158], [8.625, 9.808, 26.158], [1.659, 12.592, 26.158], [6.482, 11.664, 26.158]]}, "notes_on_the_results": {"warnings": ["The ceramic's top, from which the height is taken, is at its highest N, and 0.25 Å above the bare face's. Of the atoms in its outer 1 Å, 9 of 9 N have risen by 0.23 to 0.25 Å and 9 of 9 B have risen by 0.24 to 0.25 Å."]}, "run_times": ["search of a film's placings with PET-MAD (100 atoms): 46 s on 16 vCPUs (Intel Xeon).", "r²SCAN+rVV10 relaxation of a slab, 5 runs (28 to 100 atoms): 54 to 349 s each on 16 vCPUs (Intel Xeon).", "r²SCAN+rVV10 levels of a slab (100 atoms): 106 s on 16 vCPUs (Intel Xeon)."]}